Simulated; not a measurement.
{"formula": "Mn3Cr2O8", "space_group": "C2/m", "property": "relaxed structure and formation energy", "method": {"name": "r²SCAN+U (U = 1.7 eV on Mn and 1 eV on Cr)", "program": "dft", "known_error": "On oxides and halides with a U in our tests, it missed measured formation enthalpies by 0.03 eV per atom and volumes by 1% on average. Its competing phases and elements may have used any of our builds. Put on one zero, their energies agreed within 0.13 meV per atom in nine of ten, but about one magnetic run in fifty ended in another state."}, "notes": ["A learned potential took the relaxation's first steps, and DFT finished it. No distortion of lower symmetry was looked for, except any that an order of spins or orbitals brings, so the crystal may be unstable against one.", "The hull is built from a list of measured and predicted phases of these elements, in the same method. Most of those were relaxed by a learned potential and then loosely by DFT, which in a few left the potential's cell as it was.", "The energies of the metals with a U, and of O₂, F₂ and Cl₂, each have a shift that is fitted to measured formation enthalpies.", "A label such as Mn1 counts that element's sites, in the structure's order.", "The formation energy is relative to Mn's fitted energy, Cr's fitted energy and O₂'s fitted energy.", "Its gap is called direct or indirect in the zone of the magnetic cell, which is twice as large as the crystal's primitive cell and folds its bands.", "In our tests on oxides, the gap in r²SCAN with a U missed measured ones by 0.5 eV on average, and was about as often too wide as too narrow.", "r²SCAN+U can choose the wrong magnetic order, or give one to a crystal that really has none."], "caution": "Some of these results are doubtful; see the notes after them.", "structure": {"cell": {"a": 9.319, "b": 5.73, "c": 5.111, "beta": 85.35}, "sites": [["Mn", "2a", 0, 0, 0], ["Mn", "4h", 0, 0.256, 0.5], ["Cr", "4i", 0.2772, 0, 0.9873], ["O", "4i", 0.1025, 0, 0.3048], ["O", "4i", 0.3957, 0, 0.6685], ["O", "8j", 0.1351, 0.2254, 0.857]], "relaxed_in": "r²SCAN+U (U = 1.7 eV on Mn and 1 eV on Cr)", "before_relaxation": {"source": "a calculated one from the Open Quantum Materials Database", "space_group": "C2/m", "cell": {"a": 9.379, "b": 5.786, "c": 4.991, "beta": 92.13}, "sites": [["Mn", "2a", 0, 0, 0], ["Mn", "4h", 0, 0.2552, 0.5], ["Cr", "4i", 0.2841, 0, 0.9639], ["O", "4i", 0.1063, 0, 0.3275], ["O", "4i", 0.3858, 0, 0.6383], ["O", "8j", 0.1293, 0.2262, 0.863]]}}, "values": {"formation_energy_eV_per_atom": -2.068, "energy_above_hull_meV_per_atom": 56, "band_gap_eV": 1.47, "gap_is_direct": false, "least_direct_gap_eV": 1.55, "density_g_per_cm3": 4.85, "volume_Å3_per_atom": 10.46, "magnetic_order": "antiferromagnetic", "kind_of_order_is_decided_in_this_method": true, "net_moment_μB_per_formula_unit": 0.0, "dimensions_of_bonding": 3, "is_polar": false, "nearest_neighbours_Å": {"Mn–O": 1.87, "Cr–O": 1.89}, "neighbours": {"Mn1": "6 O (2 at 1.89 and 4 at 1.91 Å) [MnO₆ octahedron, angles 85 to 95°]", "Mn2": "6 O (2 at 1.87, 2 at 1.98 and 2 at 2.31 Å) [MnO₆ octahedron, uneven bonds, angles 79 to 97°]", "Cr": "6 O at 1.89 to 2.20 Å [CrO₆ octahedron, uneven bonds, angles 77 to 106°]", "O1": "3 Mn (1 at 1.89 and 2 at 1.98 Å) and 1 Cr at 2.20 Å", "O2": "2 Mn at 1.87 Å and 1 Cr at 1.89 Å", "O3": "2 Mn at 1.91 and 2.31 Å and 2 Cr at 1.97 and 2.00 Å"}, "shortest_distances_of_other_pairs_Å": {"Mn–Cr": 2.58, "Mn–Mn": 2.8, "Cr–Cr": 2.91}, "lowest_mixture_of_other_formulas": [{"formula": "Mn3CrO6", "space_group": "Ia-3", "share_of_atoms": 0.513, "formation_energy_eV_per_atom": -2.129, "structure_is_from": "our own calculations"}, {"formula": "Cr2O3", "space_group": "R-3c", "share_of_atoms": 0.256, "formation_energy_eV_per_atom": -2.375, "structure_is_from": "the Materials Project"}, {"formula": "MnO2", "space_group": "P4_2/mnm", "share_of_atoms": 0.231, "formation_energy_eV_per_atom": -1.836, "structure_is_from": "the Materials Project"}], "energy_above_that_mixture_meV_per_atom": 56}, "notes_on_the_results": {"notes": ["Through its 6 O, Mn1 shares faces with 2 Cr, edges with 4 Mn, and corners with 4 Cr. Through its 6 O, Mn2 shares edges with 4 Mn, and corners with 8 Cr. Through its 6 O, Cr shares a face with 1 Mn, edges with 2 Cr, and corners with 10 Mn.", "Another structure of this formula, one built by analogy with a form of Mn₃V₂O₈, in space group Cmce, lies 121 meV per atom above the crystal.", "In its magnetic order, a distortion strains the crystal by up to 0.3% and shifts atoms by up to 0.02 Å, which is averaged out in the structure that is given. Before that averaging, Mn2 has 6 O (4 at 1.87 to 1.98 and 2 at 2.28 to 2.33 Å).", "Occupations of the d shells' natural orbitals, out of 1 for each spin, with U = 1 eV on Cr and 1.7 eV on Mn: Mn1, majority 0.99 × 3, 0.54, 0.51 and minority 0.32, 0.31, 0.14, 0.12, 0.11; Mn2, majority 0.99 × 3, 0.98, 0.46 and minority 0.25, 0.13, 0.08 × 2, 0.07; Cr, majority 0.98, 0.96, 0.95, 0.32, 0.29 and minority 0.25, 0.23, 0.11, 0.10, 0.09.", "The electrons with a U may settle in several states, and this is the lowest that a search found in this cell."]}, "run_times": {"relaxation_and_ground_state": ["The learned potential PET-OMat, first guess at the structure, which DFT may not use (13 atoms): 8 s on 4 vCPUs (Intel Xeon).", "r²SCAN+U single point, 12 runs (13 atoms, spin-polarised): from 13 s (64 k-points) to 26 s (126 k-points, light settings) on 4 vCPUs (AMD EPYC), summing to 3.9 min.", "r²SCAN+U single point, 25 runs (spin-polarised): from 6 s (26 atoms, 24 k-points, light settings) to 29 s (26 atoms, 168 k-points) on 16 vCPUs, summing to 5.5 min.", "r²SCAN+U search for the lowest filling of the orbitals, 2 runs (spin-polarised, light settings): 12 s (26 atoms, 12 k-points) and 31 s (13 atoms, 18 k-points) on 4 vCPUs (AMD EPYC).", "r²SCAN+U relaxation, 5 runs (spin-polarised): from 13 s (13 atoms, 135 k-points, 7 steps) to 22 s (13 atoms, 72 k-points, 6 steps) on 16 vCPUs (AMD EPYC), summing to 94 s.", "r²SCAN+U single point with band energies, 3 runs (26 atoms, 168 k-points, spin-polarised): from 37 s (bands at 61 k-points) to 87 s (bands at 156 k-points) on 16 vCPUs, summing to 2.7 min.", "Together these used 2.9 vCPU-hours."]}}